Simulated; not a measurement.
{"formula": "BaCaMg2Ag4", "space_group": "R-3m", "property": "optical response and colour of a metal", "method": {"name": "r²SCAN", "program": "dft", "known_error": "In our tests on 21 metals, its reflectance near 633 nm missed the measured one by 4 percentage points in the median, but by 19 to 28 in copper, TiN and AuAl₂, and in an earlier test by 38 in VN."}, "notes": ["The spectrum is that of independent particles, without local fields or spin–orbit coupling. The free electrons' damping isn't calculated, but taken as 0.1 eV. The transitions between bands are smeared by 0.1 eV, and their lifetimes, which would smooth peaks and dips, are left out.", "A reflectance is a flat surface's at normal incidence, and the colour is that of its mirror reflection in daylight. They and ε are means over polarisations. The film is free-standing and has that mean ε, and the sunlight is AM1.5G. The sphere is far smaller than the wavelength, and a value for a range is a mean over photon energy.", "r²SCAN puts the filled d bands of Ag too high, so any transitions from them begin too low, in a true metal by some tenths of an eV.", "The lowest plasmon is taken as the first energy at which ε₁ rises through zero with an ε₂ under 2, or under 5 if that zero is sharp. The strongest peak of energy loss can lie far higher. Over 8 eV ε₁ often grazes zero, so the plasmon can be many eV wide, and another zero could have counted. Its energy hasn't been tested against measurement."], "values": {"unscreened_plasma_energy_of_free_electrons_eV": 5.08, "least_unscreened_plasma_energy_over_polarisations_eV": 3.06, "polarisation_of_plasmon_and_onset": "across c", "lowest_plasmon_eV": 8.08, "interband_onset_eV": null, "reflectance_percent": {"450 nm": 69, "550 nm": 70, "633 nm": 74, "650 nm": 75}, "permittivity_at_633_nm": {"ε1": -11, "ε2": 6.6}, "interband_ε2": {"0.5 eV": 66, "0.75 eV": 36, "1 eV": 28, "1.25 eV": 18, "1.5 eV": 11, "2 eV": 6.0, "3 eV": 3.6, "5 eV": 3.4}, "plasmonic_quality_−ε1/ε2_at_633_nm": 1.6, "colour_CIELAB": {"L*": 88, "a*": 2, "b*": 1, "C*": 2}, "sunlight_absorbed_by_an_opaque_piece_percent": 25, "daylight_through_a_10_nm_film_percent": 49, "width_of_hyperbolic_range_eV": 0.0, "absorption_of_a_small_sphere_in_water_um2_per_um3": {"400 to 700 nm": 44, "700 to 1350 nm": 4.5}, "mean_interband_ε2_from_800_to_2500_nm": 28}, "structure": {"cell": {"a": 4.776, "c": 31.531}, "sites": [["Ba", "3a", 0, 0, 0], ["Ca", "3b", 0, 0, 0.5], ["Mg", "6c", 0, 0, 0.2406], ["Ag", "6c", 0, 0, 0.1079], ["Ag", "6c", 0, 0, 0.4058]], "relaxed_in": "r²SCAN", "starting_structure": "a calculated one from the Alexandria database"}, "ground_state": {"method": "r²SCAN", "program": "dft", "energy_above_hull_meV_per_atom": 36, "magnetic_order": "none"}, "notes_on_the_results": {"notes": ["The free electrons' plasma energy is 5.08 eV (5.8 across c and 3.1 along c). The plasmon is given for light polarised across c, where the crystal conducts best. That polarisation's ε₁ first rises through zero at 4.31 eV, but with an ε₂ of 2.5 that is too damped to count as a plasmon. With such a loss a zero counts only if its width is under a fifth of its energy, and this one's width is 1.71 eV. The lowest zero that is sharp, or has little loss, is the plasmon at 8.08 eV.", "Up to 8 eV, the mean ε₂ of the transitions between bands has a local peak of 3.4 at 5.0 eV. For light polarised across c, the ε₂ of the transitions between bands is already over 1 at 0.3 eV, the lowest energy that is looked at, so no onset is given. A clear window, in which it stays under 1 just above the plasmon, is looked for only where the plasmon lies under 5 eV.", "At 633 nm, by axis, ε is −15 + 4.5i across c and −2.7 + 11i along c. Depending on the polarisation, it reflects 87% across c and 49% along c, a contrast of 38 points.", "Between 0.5 and 5 eV, a small sphere of it in water absorbs with its most prominent peak at 3.05 eV, where its cross-section for each volume is 153 μm² per μm³ and ε is −3.4 + 1.6i for the polarisation that absorbs most. The sphere's plasmon needs ε₁ near −3.5 and a small ε₂.", "From 4.84 eV to 5.52 eV, ε₁ is negative for one polarisation and positive for another, and that is the widest of several such stretches. But to count as hyperbolic it has to be larger in size than ε₂ in both, and no such range is 0.05 eV wide. Within that stretch it comes nearest at 5.25 eV, where ε is −0.67 + 3.3i across c and 0.68 + 3.4i along c."]}, "run_times": {"this_property": ["r²SCAN single point with independent-particle optics (8 atoms, 392 k-points, 128 bands, k·p interpolation between the k-points): 87 s on 4 vCPUs (AMD EPYC)."]}}